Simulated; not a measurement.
{"formula": "LaS", "space_group": "Fm-3m", "property": "the elastic constants, and the bulk, shear and Young's moduli", "method": {"name": "small strains, starting from the crystal as relaxed in r²SCAN", "program": "VASP 6.6.1", "run_in": "r²SCAN", "as_run": ["VASP strained the relaxed crystal, in r²SCAN."], "in_general": "The cell is strained slightly along each independent direction, its atoms are relaxed, and the elastic constants are read from the stresses, in the ground state's own method and magnetic order. The moduli are Hill's means for a dense polycrystal at 0 K. They say how a perfect crystal gives at first, and nothing of when it yields or breaks. Our DFT code, VASP or ABINIT gives the forces and stresses, and our own scripts fit the constants to them. Outside our DFT code they also relax the atoms, and they correct VASP's stress for its cutoff."}, "notes": ["VASP strained the relaxed crystal, in r²SCAN."], "caution": "Some of these results are doubtful; see the notes after them.", "structure": {"cell": {"a": 5.887}, "sites": [["La", "4a", 0, 0, 0], ["S", "4b", 0.5, 0.5, 0.5]], "relaxed_in": "r²SCAN", "starting_structure": "a measured one from the Crystallography Open Database"}, "values": {"bulk_modulus_in_GPa": 85, "shear_modulus_in_GPa": 41, "Young's_modulus_in_GPa": 107}, "notes_on_the_results": {"notes": ["Elastic constants in GPa (atoms relaxed under strains of about 2%): C₁₁ = 201, C₁₂ = 26.7, C₄₄ = 23.8.", "A polycrystal, by Hill's mean: bulk modulus 84.6 GPa, shear modulus 41.4 GPa, Young's modulus 107 GPa, Poisson's ratio 0.29. The crystal is so anisotropic that the mean is only a rough guide, since Reuss's and Voigt's bounds put the shear modulus between 33.6 and 49.1 GPa."]}, "run_times": {"this_calculation": ["The learned potential PET-OMat, finite-difference Hessian to precondition DFT's relaxation, 2 runs (2 atoms): 1 s each on 4 vCPUs (AMD EPYC).", "VASP, r²SCAN relaxation in a fixed cell for the elastic constants, 2 runs (2 atoms, 20×20×20 k-mesh, 1 step): 3.0 to 3.9 min each on 16 vCPUs.", "Together these used 1.9 vCPU-hours."]}}